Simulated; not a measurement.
{"property": "adsorption energy", "adsorbate": "Ru(EtCp)(dmpd)", "adsorbate_name": "(2,4-dimethylpentadienyl)(ethylcyclopentadienyl)ruthenium", "adsorbate_formula": "C14H20Ru", "surface": "bare Cu(111)", "series": ["Adsorption of compounds of Ru on bare Cu(111), changing the ligands", "Adsorption of Ru(EtCp)(dmpd) on the close-packed faces of bare metals, changing the metal", "Adsorption of Ru(EtCp)(dmpd) on the metals, nitrides and oxides that meet in selective deposition, changing the surface"], "definition": "The energy of the slab with one adsorbate, less those of the relaxed clean slab and the free adsorbate, so that a negative one means binding. It has no zero-point, thermal or spin–orbit term.", "method": "Plane-wave PAW DFT, with a dipole correction and Gaussian smearing of 0.2 eV, extrapolated to none. r²SCAN+rVV10 relaxed the slabs at a cutoff of 570 eV with a shifted 2×2 mesh, and their energies are single points with a shifted 3×3 mesh. rev-vdW-DF2 and vdW-DF2 each relaxed the lowest structure and its references again, with no search of its own (so a looser form may be lower in it) and with the slab scaled to its own lattice, at 510 eV (570 for vdW-DF2). The free adsorbate is in a box, at Γ with 0.01 eV of smearing, relaxed from a conformer that the learned potential OrbMol chose. The DFT code's cutoffs are the middle of a smooth edge, and its single points have its search for lower electronic states. The slab's runs have no spin, and that with the adsorbate was tested for a magnetic state.", "slab": "The slab was cut from the bulk crystal, with 4 atomic layers. The lowest 2 are held at the bulk's places. Its pattern was then repeated in a wider cell. Its cell has 108 Cu, and one adsorbate on one side, which is 0.67 per nm².", "search": "The learned potential PET-MAD with D3 and another learned potential proposed poses from 240 starts and 48 further moves. DFT took a few steps in 14 trials, and went on to relax 3. The search was for the whole molecule, and didn't look for its reactions, whose products may lie much lower. A further search with PET-MAD, from 80 more starts, let the molecule's ligands slip on its metal, and DFT's trials include its best whole poses. Starts were put in contact, so a barrier may lie between the gas and a structure here.", "known_errors": "Against 16 measured energies of NH₃ and small organic molecules on Cu, Ag, Au and Pt, r²SCAN+rVV10 failed our check. It missed them by 0.22 eV on average (31% of their mean), always binding too strongly, and changes between like cases by 0.22 eV (42%). The other methods' errors in the energies were 11% in rev-vdW-DF2, 34% in vdW-DF2 and 55% in RPBE (4 cases). None of those adsorbates had Ru. Against the RPA on its own structures, on Cu, Ru, Mo and TiN, r²SCAN+rVV10 bound molecules more strongly by 0.42 eV on average (44%, in 38 cases), and atoms and radicals by 0.45 eV (12%, in 17). rev-vdW-DF2 did so by 21% and 13%. In 70 random cases, two searches that were at least as thorough as this one differed by over 0.05 eV in five (by up to 1.2 eV, or about 50%), and in a sixth only one of them found a minimum with the molecule whole. So a lower structure is missed in a few per cent or more. In 25 cases, 1.3 to 2 times the area moved the energy by 0.02 eV on average (1%), and 0.19 at most. On ten metallic faces two more held layers moved CO's and O's energies by 0.06 eV on average (2%), and by 0.13 at most.", "adsorption_energy_eV": {"r²SCAN+rVV10": -1.16, "rev-vdW-DF2": -0.88, "vdW-DF2": -0.69}, "agreement": "The 3 functionals agree on the sign. They span 0.47 eV, or 41% of r²SCAN+rVV10's value.", "log10_of_the_desorption_rate_per_s": {"about": "Only an estimate, which takes the binding energy for the barrier. Its prefactor of 1e16 per second is assumed, and could be off by two or three powers of ten. Each 0.1 eV of error in the energy is about another, and r²SCAN+rVV10 mostly binds too strongly, so the true rate is probably higher, and may lie outside the range. A reaction may come first.", "150 °C": {"r²SCAN+rVV10": 2, "range_over_the_functionals": [2, 8]}, "300 °C": {"r²SCAN+rVV10": 6, "range_over_the_functionals": [6, 10]}}, "in_r²SCAN+rVV10": {"geometry": {"about": "A bond here is a distance within 0.4 Å of the sum of two covalent radii, or 0.3 Å with H, and a partial one within about 0.7 Å.", "binding": "Its H is near enough to the surface's Cu for a long or partial bond.", "bonds_to_the_surface": {"adsorbate H (which had bonds to 1 C) to surface Cu": {"ang": [2.19], "bond_index_ICOBI": [0.02]}}, "height_of_its_lowest_C_over_the_outermost_Cu_ang": 2.89, "its_most_changed_bonds_free_and_adsorbed_ang": {"Ru–C": [[2.185, 2.2], [2.208, 2.201], [2.251, 2.246], [2.177, 2.181]], "C–H": [[1.081, 1.093], [1.081, 1.093], [1.095, 1.101], [1.095, 1.1]]}, "largest_move_in_the_slab_but_for_H_ang": {"Cu": 0.03}, "shortest_distance_to_its_periodic_images_ang": 6.59}, "parts_of_the_energy_eV": {"straining_the_slab": 0.01, "straining_the_adsorbate": 0.04, "joining_the_two_in_those_shapes": -1.21}, "rVV10's_term_within_the_whole_eV": -0.72, "bader_charges_e": {"net_on_the_adsorbate's_atoms": 0.06, "at_its_closest_bonds_before_and_after": {"adsorbate H (which had bonds to 1 C)": [0.01, 0.0], "surface Cu": [-0.03, 0.03]}}, "dipole_of_the_free_adsorbate_debye": 1.55, "work_function_clean_and_covered_eV": [4.94, 3.77], "d_band_centre_of_the_clean_site_from_the_fermi_level_eV": {"Cu": -2.6}, "other_relaxed_structures": [{"binding": "Its H is near enough to the surface's Cu for a long or partial bond.", "closest_bonds": ["adsorbate H (which had bonds to 1 C) to surface Cu, 2.25 Å"], "energy_from_the_same_zero_eV": -1.08}, {"binding": "Its C is near enough to the surface's Cu for a long or partial bond.", "closest_bonds": ["adsorbate C (which had bonds to 2 C, 1 H and 1 Ru) to surface Cu, 2.66 Å"], "energy_from_the_same_zero_eV": -1.07}], "structure": {"about": "In Å, from the slab's nearest atom, with z along the outward normal.", "cell_ang": [[13.081, 0.0, 0.0], [-6.541, 11.329, 0.0], [0.0, 0.0, 30.0]], "adsorbate": ["Ru 0.52 1.24 4.45", "C -0.09 2.41 6.19", "C 1.16 1.81 6.53", "C 2.40 2.55 6.92", "C 3.69 1.81 6.60", "C 0.97 0.39 6.48", "C -0.38 0.13 6.12", "C -1.06 1.37 5.94", "H -0.28 3.47 6.13", "H 2.39 3.52 6.43", "H 2.36 2.75 7.99", "H 3.75 1.57 5.53", "H 3.77 0.87 7.15", "H 4.56 2.41 6.86", "H 1.73 -0.35 6.67", "H -0.82 -0.85 5.99", "H -2.10 1.50 5.69", "C 0.04 2.65 2.89", "C 1.46 2.55 3.02", "C 2.28 3.76 3.35", "C 2.13 1.29 2.95", "C 1.51 -0.01 3.00", "C 2.38 -1.19 3.33", "C 0.10 -0.17 2.87", "H -0.39 3.61 3.15", "H -0.52 2.14 2.11", "H 1.70 4.47 3.94", "H 2.58 4.28 2.43", "H 3.19 3.51 3.90", "H 3.20 1.30 3.14", "H 3.26 -0.90 3.91", "H 2.74 -1.66 2.40", "H 1.81 -1.94 3.88", "H -0.49 0.34 2.10", "H -0.29 -1.16 3.10"], "nearest_atoms_of_the_slab": ["Cu 0.00 0.00 0.00", "Cu 0.00 2.54 0.00", "Cu 2.20 -1.26 -0.04", "Cu 2.20 3.81 -0.04", "Cu -2.19 1.27 -0.04", "Cu 2.20 1.27 0.00", "Cu 4.37 -2.51 -0.03", "Cu 4.37 5.05 -0.02", "Cu -2.19 -1.25 -0.03", "Cu -2.19 3.80 -0.03", "Cu 2.19 6.31 -0.02", "Cu 2.19 -3.77 -0.03", "Cu 4.38 0.01 -0.03", "Cu 0.00 -2.52 -0.03", "Cu 4.38 2.53 -0.03", "Cu 0.00 5.06 -0.03"]}}, "as_the_other_functionals_relaxed_it": {"rev-vdW-DF2": {"lattice_longer_by_percent": 1.3, "distance_from_its_H_to_Cu_ang": 2.27}, "vdW-DF2": {"lattice_longer_by_percent": 5.4, "binding": "No atom of it is within bonding distance of the surface, and it has no ordinary hydrogen bond.", "distance_from_its_H_to_Cu_ang": 2.73}}, "orbital_levels_from_the_vacuum_eV": {"about": "An empty level within 1.2 eV of the vacuum is left out.", "r²SCAN+rVV10": {"free_adsorbate": {"highest_filled": -4.58}}}, "runs_below": "They are those on the slab with its adsorbate, and any that ran out of memory. The references' had like inputs, and are left out with their warnings. The first steps were stopped after six on purpose, which the DFT code can call a failure.", "run_times": ["run in the DFT code that needed more memory, 10 runs: 68 to 514 s each on 8 vCPUs (AMD EPYC, Intel Xeon).", "relaxations with a learned potential, and not DFT (143 atoms): 36 s on one shared H100.", "search for poses with the learned potential PET-MAD-S 1.6.0 and D3, 2 runs (143 atoms): 1,884 to 2,965 s each on 16 vCPUs (AMD EPYC, Intel Xeon).", "r²SCAN+rVV10 first steps from several poses in the DFT code, 4 runs (143 atoms): 889 to 3,039 s each on 16 vCPUs (AMD EPYC, Intel Xeon).", "r²SCAN+rVV10 relaxation, 4 runs (143 atoms): 987 to 1,744 s each on 16 vCPUs (AMD EPYC).", "r²SCAN+rVV10 single point (143 atoms): 1,913 s on 32 vCPUs (AMD EPYC).", "r²SCAN+rVV10 single point, 2 runs (143 atoms): 608 to 864 s each on 16 vCPUs (AMD EPYC).", "rev-vdW-DF2 relaxation (143 atoms): 2,931 s on 8 vCPUs (AMD EPYC).", "rev-vdW-DF2 single point (143 atoms): 116 s on 32 vCPUs (AMD EPYC).", "vdW-DF2 relaxation (143 atoms): 937 s on 16 vCPUs (AMD EPYC).", "vdW-DF2 single point (143 atoms): 184 s on 32 vCPUs (AMD EPYC)."]}